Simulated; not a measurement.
{"formula": "Rb5YbO4", "space_group": "Pmmn", "property": "altermagnetism and spin splitting", "method": {"name": "r²SCAN", "program": "dft", "known_error": "Its classing of a given order agreed with a second analysis for all 137 antiferromagnets in our tests, so it is as sure as the calculated order and structure."}, "notes": ["These values belong to the calculated collinear order, which may well not be the real one, and another order would have others.", "The values leave out spin–orbit coupling.", "The remaining notes are on the crystal's structure and ground state.", "r²SCAN binds trivalent Yb too weakly, by about 0.6 eV for each Yb atom beyond its usual error, and divalent YbCl₂ by 0.4, in our tests against measurement. It also puts Yb's filled 4f levels too high, which narrows the gap of a compound of divalent Yb or closes it.", "Beside the open 4f shell of trivalent Ce, Eu or Yb, the gap in r²SCAN usually opens at the 4f levels, and was 4 to 8 times too narrow in our tests on five oxides.", "With spin–orbit coupling a gap in r²SCAN is usually too narrow, so it needn't be nearer the real one than the gap without.", "r²SCAN can choose the wrong magnetic order, or give one to a crystal that really has none."], "caution": "The crystal's structure or ground state is in some doubt; see the notes after the results.", "values": {"is_altermagnet": false, "largest_spin_moment_within_a_sphere_μB": 0.94}, "structure": {"origin_choice": 2, "cell": {"a": 8.411, "b": 8.937, "c": 6.559}, "sites": [["Rb", "2a", 0.25, 0.25, 0.1608], ["Rb", "8g", 0.0154, 0.5607, 0.2599], ["Yb", "2b", 0.25, 0.75, 0.7848], ["O", "4e", 0.25, 0.5488, 0.959], ["O", "4f", 0.5345, 0.25, 0.3819]], "relaxed_in": "r²SCAN", "starting_structure": "a guess, made by putting other elements into another crystal's structure, and relaxing or resizing it with learned potentials"}, "ground_state": {"method": "r²SCAN", "program": "dft", "energy_above_hull_meV_per_atom": 6, "magnetic_order": "antiferromagnetic", "kind_of_order_is_decided_in_this_method": false}, "notes_on_the_results": {"notes": ["In the calculated order, spins are opposed in all of the Yb–Yb pairs at 6.56 Å and in half at 6.75 Å. The real crystal's pattern can be another.", "It isn't an altermagnet, since a translation takes one spin's atoms to the other's, which makes the two spins' bands the same at every k-point. None of the orders that were searched is one.", "The remaining notes are on the crystal's structure and ground state.", "The magnetic order is undecided, since the states that were compared may fill their orbitals differently.", "The ground state's band edges weren't searched for again with spin–orbit coupling, so its gap with that may be too wide."]}}